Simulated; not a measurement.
{"formula": "Ba2ScCmO6", "space_group": "Fm-3m", "property": "relaxed structure and formation energy", "method": {"name": "r²SCAN", "program": "dft", "known_error": "On compounds of Pa to Cm in our tests, with or without rVV10, it missed over 50 measured formation enthalpies by 0.07 to 0.08 eV per atom and 147 volumes by 2.2% on average."}, "notes": ["DFT took every step of the relaxation. No distortion of lower symmetry was looked for, except any that an order of spins or orbitals brings, so the crystal may be unstable against one.", "The values with spin–orbit coupling rest on a further run, with no atom moved and the spins started along c. All the others leave it out. With Pa to Cm we haven't tested the coupling's effect on the formation energy against measurement, and it can differ much between functionals and between programs.", "The hull is built from a list of measured and predicted phases of these elements, in the same method. Most of those were relaxed by a learned potential and then loosely by DFT, which in a few left the potential's cell as it was.", "In our tests the cohesive energies of 22 transition metals missed by 0.4 eV per atom on average, and a compound carries its elements' errors in proportion.", "In our tests the cohesive energies of Th to Cm missed by up to 1 eV per atom.", "The density takes Cm's mass number as 247.", "The states at the Fermi level are averaged over about 0.1 eV.", "Our list of phases has no other structure of this formula, so none was compared.", "Nearly all the compounds of Cm from which the hull is built are copies of like elements' compounds, so a missing competing phase is likelier than usual.", "A partly filled 5f shell has several states in r²SCAN, and a calculation can end in one that is up to 0.1 eV per atom above the lowest, with another gap and another ranking of the magnetic orders.", "The moments on curium are the spins alone, without the orbital moment, which opposes the spin and is usually as large or larger. The real moments on curium, and their order, may be quite different, or they may vanish.", "Curium has no stable isotope, so this crystal is radioactive.", "r²SCAN can choose the wrong magnetic order in a metal."], "structure": {"cell": {"a": 8.479}, "sites": [["Ba", "8c", 0.25, 0.25, 0.25], ["Sc", "4a", 0, 0, 0], ["Cm", "4b", 0.5, 0.5, 0.5], ["O", "24e", 0.2473, 0, 0]], "relaxed_in": "r²SCAN", "before_relaxation": {"source": "a guess, made by putting other elements into another crystal's structure, with its cell estimated from like compounds, by learned potentials and a fit to DFT's volumes", "space_group": "Fm-3m", "cell": {"a": 8.505}, "sites": [["Ba", "8c", 0.25, 0.25, 0.25], ["Sc", "4a", 0, 0, 0], ["Cm", "4b", 0.5, 0.5, 0.5], ["O", "24e", 0.2497, 0, 0]]}}, "values": {"formation_energy_eV_per_atom": -3.09, "energy_above_hull_meV_per_atom": 12, "cohesive_energy_eV_per_atom": 5.98, "band_gap_eV": 0.0, "states_at_fermi_level_per_eV_per_atom": 0.25, "unenhanced_sommerfeld_coefficient_mJ_per_K2_per_mol_of_atoms": 0.58, "density_g_per_cm3": 7.22, "volume_Å3_per_atom": 15.24, "magnetic_order": "ferromagnetic", "kind_of_order_is_decided_in_this_method": true, "net_moment_μB_per_formula_unit": 5.0, "formation_energy_with_spin_orbit_eV_per_atom": -3.137, "band_gap_with_spin_orbit_eV": 0.0, "states_at_fermi_level_with_spin_orbit_per_eV_per_atom": 0.27, "dimensions_of_bonding": 3, "is_polar": false, "nearest_neighbours_Å": {"Sc–O": 2.1, "Cm–O": 2.14, "Ba–O": 3.0}, "neighbours": {"Ba": "12 O at 3.00 Å [BaO₁₂ cuboctahedron]", "Sc": "6 O at 2.10 Å [ScO₆ octahedron]", "Cm": "6 O at 2.14 Å [CmO₆ octahedron]", "O": "1 Sc at 2.10 Å, 1 Cm at 2.14 Å and 4 Ba at 3.00 Å"}, "shortest_distances_of_other_pairs_Å": {"Ba–Sc": 3.67, "Ba–Cm": 3.67}, "lowest_mixture_of_other_formulas": [{"formula": "BaCmO3", "space_group": "Pnma", "share_of_atoms": 0.5, "formation_energy_eV_per_atom": -3.057, "structure_is_by_analogy": true}, {"formula": "BaSc2O4", "space_group": "C2/c", "share_of_atoms": 0.35, "formation_energy_eV_per_atom": -3.602, "structure_is_from": "the Materials Project"}, {"formula": "BaO2", "space_group": "I4/mmm", "share_of_atoms": 0.15, "formation_energy_eV_per_atom": -2.087, "structure_is_from": "the Materials Project"}], "energy_above_that_mixture_meV_per_atom": 12}, "notes_on_the_results": {"notes": ["Through its 12 O, Ba shares faces with 6 Ba, 4 Sc and 4 Cm, and corners with 12 Ba. Through its 6 O, Sc shares faces with 8 Ba, and corners with 6 Cm. Through its 6 O, Cm shares faces with 8 Ba, and corners with 6 Sc.", "The formation energy is relative to bcc Ba, hcp Sc (ferromagnetic in r²SCAN, unlike the real metal; the moments lower that metal by about 40 meV per Sc atom), antiferromagnetic distorted double hcp Cm and O₂ molecules.", "The relaxed crystal is itself among the listed phases, one built by analogy with a form of Ba₂ScUO₆.", "A distortion to a lower symmetry strains the crystal by up to 1.1% and shifts atoms by up to 0.04 Å, which is averaged out in the structure that is given. Before that averaging, Cm has 6 O (2 at 2.08 and 4 at 2.17 Å).", "Its electrons could fill whole bands, but these overlap the next by at least 0.71 eV. r²SCAN puts the filled 5f levels of curium too high and the empty ones too low, which can close a gap, and then makes its magnetic order unreliable. Such salts are usually insulators, so the real crystal may well have a gap."]}, "run_times": {"relaxation_and_ground_state": ["r²SCAN single point, 14 runs (spin-polarised): from 5 s (10 atoms, 5×5×5 k-mesh, light settings) to 67 s (20 atoms, 96 k-points, light settings) on 4 vCPUs, summing to 4.5 min.", "r²SCAN single point, 11 runs (spin-polarised): from 7 s (20 atoms, 108 k-points, light settings) to 2.0 min (40 atoms, 64 k-points, light settings) on 16 vCPUs, summing to 8.0 min.", "r²SCAN relaxation, 6 runs (spin-polarised): from 16 s (10 atoms, 600 k-points, 2 steps) to 3.7 min (20 atoms, 150 k-points, 9 steps) on 16 vCPUs, summing to 9.7 min.", "r²SCAN single point with band energies, 2 runs (10 atoms, 600 k-points, spin-polarised): 11 s (bands at 28 k-points) and 32 s (bands at 145 k-points) on 16 vCPUs.", "r²SCAN single point with density of states (10 atoms, 5×5×5 k-mesh, 10×10×10 k-mesh for the density of states, spin-polarised): 11 s on 16 vCPUs (Intel Xeon).", "r²SCAN+SOC single point with density of states (10 atoms, 5×5×5 k-mesh, 10×10×10 k-mesh for the density of states): 1.7 min on 16 vCPUs (Intel Xeon).", "Together these used 5.7 vCPU-hours."]}}